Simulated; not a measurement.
{"material": "amorphous Si₀.₈Hf₀.₂O₁.₄₅N₀.₃₆ on GaN", "family": "amorphous insulators on GaN and silicon carbide", "design": {"channel": "GaN", "host": "Si", "guest": "Hf", "share": 0.2, "nitrogen": 0.2}, "what": "one periodic stack of amorphous Si₀.₈Hf₀.₂O₁.₄₅N₀.₃₆ and GaN(0001), with two interfaces", "formula": "Ga120Hf9H18N138O72Si36", "method": "Quenched from the melt with the learned potential PET-MAD, and partly relaxed in r²SCAN with the channel's inner planes held. The barriers use this stack's line-up, HSE06 edges for the channel, and dielectric-dependent PBE0 edges for the vibrating glass. The channel is two mirrored halves, whose backs are capped with hydrogen and face each other across a gap.", "check_against_measurements": {"summary": "Barriers for holes were compared with 18 photoemission values from three groups, mostly of simple oxides on GaN. A change of insulator within one group's values was 0.63 eV off, against 1.03 eV for predicting no change, but among the metal oxides alone it was hardly better than predicting no change. Barriers for electrons failed the same check (1.6 eV off, no better than no change), and oxynitrides, the interface's own dipole and the other properties are unchecked.", "properties": {"barrier for holes": {"bar": "missed, with an error in a change of 0.63 eV, where 0.5 was allowed and predicting no change gives 1.03", "least_change_taken_as_resolved": "0.65 eV"}}, "failed": {"barrier for electrons": "an error in a change of 1.63 eV, against a bar of 0.50 and 1.60 for predicting no change"}}, "known_limit": "Against 12 measured cases on GaN and SiC, ten of this method's conduction edges were within about 0.8 eV, as often high as low. MgO's was about 3 eV too low, and that of an oxide of Al and Ti 1.5 eV too high. So a change in the barrier for electrons between insulators was no better than predicting none.", "caveats": ["By our own rule, a cell is partly crystallised if its cations' strongest Bragg peak is over half a perfect crystal's. Glassy ones have 0.15 to 0.4 of it, and some lie between.", "The hybrid's gaps of these glasses can miss those of real films by about 2 eV either way. Silica's is 9.9 eV against a measured 8.9 (Afanas'ev and Stesmans, 2000), and MgO's barriers on GaN are 2.3 eV for holes and 0.1 for electrons, against a measured 1.2 and 2.8 (Supardan and colleagues, 2019)."], "against_photoemission": "This very pair wasn't compared. In the check's SiO₂ on GaN, the barrier for holes is within 0.1 eV of the median of 2 series of measurements (whose values span 1.2 eV). Nitrogen moves the valence edge, and this design may miss by another amount.", "quench_ps": 13.8, "partly_crystallised": false, "strongest_bragg_peak_of_the_cations": 0.311, "barriers_ev": {"electrons": 2.782, "holes": 0.919}, "r2scan_gap_at_one_k_point_ev": 0.975, "largest_force_left_ev_angstrom": 0.079, "structure_from_learned_potential": {"lattice_angstrom": [[9.567, 5.524, 0.0], [-9.567, 5.524, 0.0], [0.0, 0.0, 46.932]], "sites_fractional": [["Ga", 0.997, 0.5113, 0.5964], ["Ga", 0.1735, 0.8437, 0.5984], ["Ga", 0.0016, 0.0107, 0.5994], ["Ga", 0.1691, 0.3387, 0.5964], ["Ga", 0.3424, 0.6695, 0.5983], ["Ga", 0.3433, 0.1792, 0.5983], ["Ga", 0.5109, 0.5065, 0.5993], ["Ga", 0.677, 0.8415, 0.5999], ["Ga", 0.5029, 0.0058, 0.5979], ["Ga", 0.6689, 0.3329, 0.5971], ["Ga", 0.8453, 0.666, 0.5965], ["Ga", 0.8341, 0.1713, 0.5957], ["N", 0.176, 0.6741, 0.586], ["N", 0.3364, 0.0068, 0.5847], ["N", 0.1706, 0.17, 0.5847], ["N", 0.341, 0.5052, 0.5849], ["N", 0.5053, 0.837, 0.5859], ["N", 0.506, 0.3412, 0.5836], ["N", 0.6787, 0.6741, 0.5848], ["N", 0.8372, 0.0049, 0.5835], ["N", 0.6656, 0.1673, 0.5821], ["N", 0.8292, 0.4975, 0.5814], ["N", 0.0053, 0.8423, 0.5859], ["N", 0.0019, 0.344, 0.5845], ["Ga", 0.1685, 0.6677, 0.5429], ["Ga", 0.3341, 0.0014, 0.5428], ["Ga", 0.1672, 0.1662, 0.5428], ["Ga", 0.3351, 0.5008, 0.5427], ["Ga", 0.5015, 0.8344, 0.5432], ["Ga", 0.5011, 0.3347, 0.5425], ["Ga", 0.668, 0.6675, 0.5431], ["Ga", 0.8335, 0.9998, 0.5424], ["Ga", 0.6662, 0.1669, 0.5417], ["Ga", 0.8319, 0.499, 0.541], ["Ga", 0.0005, 0.835, 0.543], ["Ga", 0.9997, 0.3345, 0.5424], ["N", 0.0, 0.5, 0.5289], ["N", 0.1667, 0.8333, 0.5289], ["N", 0.0, 0.0, 0.5289], ["N", 0.1667, 0.3333, 0.5289], ["N", 0.3333, 0.6667, 0.5289], ["N", 0.3333, 0.1667, 0.5289], ["N", 0.5, 0.5, 0.5289], ["N", 0.6667, 0.8333, 0.5289], ["N", 0.5, 0.0, 0.5289], ["N", 0.6667, 0.3333, 0.5289], ["N", 0.8333, 0.6667, 0.5289], ["N", 0.8333, 0.1667, 0.5289], ["Ga", 0.0, 0.5, 0.4872], ["Ga", 0.1667, 0.8333, 0.4872], ["Ga", 0.0, 0.0, 0.4872], ["Ga", 0.1667, 0.3333, 0.4872], ["Ga", 0.3333, 0.6667, 0.4872], ["Ga", 0.3333, 0.1667, 0.4872], ["Ga", 0.5, 0.5, 0.4872], ["Ga", 0.6667, 0.8333, 0.4872], ["Ga", 0.5, 0.0, 0.4872], ["Ga", 0.6667, 0.3333, 0.4872], ["Ga", 0.8333, 0.6667, 0.4872], ["Ga", 0.8333, 0.1667, 0.4872], ["N", 0.1667, 0.6667, 0.4735], ["N", 0.3333, 1.0, 0.4735], ["N", 0.1667, 0.1667, 0.4735], ["N", 0.3333, 0.5, 0.4735], ["N", 0.5, 0.8333, 0.4735], ["N", 0.5, 0.3333, 0.4735], ["N", 0.6667, 0.6667, 0.4735], ["N", 0.8333, 1.0, 0.4735], ["N", 0.6667, 0.1667, 0.4735], ["N", 0.8333, 0.5, 0.4735], ["N", 0.0, 0.8333, 0.4735], ["N", 1.0, 0.3333, 0.4735], ["Ga", 0.1667, 0.6667, 0.4318], ["Ga", 0.3333, 1.0, 0.4318], ["Ga", 0.1667, 0.1667, 0.4318], ["Ga", 0.3333, 0.5, 0.4318], ["Ga", 0.5, 0.8333, 0.4318], ["Ga", 0.5, 0.3333, 0.4318], ["Ga", 0.6667, 0.6667, 0.4318], ["Ga", 0.8333, 1.0, 0.4318], ["Ga", 0.6667, 0.1667, 0.4318], ["Ga", 0.8333, 0.5, 0.4318], ["Ga", 0.0, 0.8333, 0.4318], ["Ga", 1.0, 0.3333, 0.4318], ["N", 0.0, 0.5, 0.4182], ["N", 0.1667, 0.8333, 0.4182], ["N", 0.0, 0.0, 0.4182], ["N", 0.1667, 0.3333, 0.4182], ["N", 0.3333, 0.6667, 0.4182], ["N", 0.3333, 0.1667, 0.4182], ["N", 0.5, 0.5, 0.4182], ["N", 0.6667, 0.8333, 0.4182], ["N", 0.5, 0.0, 0.4182], ["N", 0.6667, 0.3333, 0.4182], ["N", 0.8333, 0.6667, 0.4182], ["N", 0.8333, 0.1667, 0.4182], ["Ga", 0.0, 0.5, 0.3765], ["Ga", 0.1667, 0.8333, 0.3765], ["Ga", 0.0, 0.0, 0.3765], ["Ga", 0.1667, 0.3333, 0.3765], ["Ga", 0.3333, 0.6667, 0.3765], ["Ga", 0.3333, 0.1667, 0.3765], ["Ga", 0.5, 0.5, 0.3765], ["Ga", 0.6667, 0.8333, 0.3765], ["Ga", 0.5, 0.0, 0.3765], ["Ga", 0.6667, 0.3333, 0.3765], ["Ga", 0.8333, 0.6667, 0.3765], ["Ga", 0.8333, 0.1667, 0.3765], ["N", 0.1667, 0.6667, 0.3628], ["N", 0.3333, 1.0, 0.3628], ["N", 0.1667, 0.1667, 0.3628], ["N", 0.3333, 0.5, 0.3628], ["N", 0.5, 0.8333, 0.3628], ["N", 0.5, 0.3333, 0.3628], ["N", 0.6667, 0.6667, 0.3628], ["N", 0.8333, 1.0, 0.3628], ["N", 0.6667, 0.1667, 0.3628], ["N", 0.8333, 0.5, 0.3628], ["N", 0.0, 0.8333, 0.3628], ["N", 1.0, 0.3333, 0.3628], ["H", 0.3333, 1.0, 0.3411], ["H", 0.1667, 0.1667, 0.3411], ["H", 0.3333, 0.5, 0.3411], ["H", 0.5, 0.8333, 0.3411], ["H", 0.6667, 0.6667, 0.3411], ["H", 0.6667, 0.1667, 0.3411], ["H", 0.8333, 0.5, 0.3411], ["H", 0.0, 0.8333, 0.3411], ["H", 1.0, 0.3333, 0.3411], ["Ga", 0.0116, 0.4872, 0.0009], ["Ga", 0.1639, 0.8317, 0.9992], ["Ga", 0.0013, 0.9974, 0.0015], ["Ga", 0.1632, 0.3325, 0.0008], ["Ga", 0.3383, 0.6615, 0.9981], ["Ga", 0.3334, 0.1629, 0.0013], ["Ga", 0.5073, 0.4954, 0.0015], ["Ga", 0.6742, 0.8266, 0.9973], ["Ga", 0.4928, 0.9892, 0.9987], ["Ga", 0.6648, 0.3296, 0.0057], ["Ga", 0.836, 0.6601, 0.9954], ["Ga", 0.8297, 0.1576, 0.0014], ["N", 0.1693, 0.6634, 0.0118], ["N", 0.3322, 0.994, 0.014], ["N", 0.1686, 0.1687, 0.0139], ["N", 0.3378, 0.4965, 0.0132], ["N", 0.5054, 0.8284, 0.012], ["N", 0.4998, 0.3277, 0.016], ["N", 0.6747, 0.6641, 0.0132], ["N", 0.8319, 0.9926, 0.0138], ["N", 0.659, 0.1583, 0.013], ["N", 0.8398, 0.4939, 0.0111], ["N", 0.9961, 0.8256, 0.0135], ["N", 0.9926, 0.3201, 0.0165], ["Ga", 0.1678, 0.6673, 0.0546], ["Ga", 0.3335, 0.999, 0.0552], ["Ga", 0.1669, 0.1674, 0.0555], ["Ga", 0.3342, 0.5001, 0.055], ["Ga", 0.5015, 0.8324, 0.0543], ["Ga", 0.4989, 0.3328, 0.0568], ["Ga", 0.6691, 0.6678, 0.0546], ["Ga", 0.8328, 0.998, 0.0552], ["Ga", 0.6653, 0.1641, 0.0556], ["Ga", 0.8355, 0.5016, 0.0549], ["Ga", 0.999, 0.8316, 0.0548], ["Ga", 0.9991, 0.3317, 0.0568], ["N", 0.0, 0.5, 0.069], ["N", 0.1667, 0.8333, 0.069], ["N", 0.0, 0.0, 0.069], ["N", 0.1667, 0.3333, 0.069], ["N", 0.3333, 0.6667, 0.069], ["N", 0.3333, 0.1667, 0.069], ["N", 0.5, 0.5, 0.069], ["N", 0.6667, 0.8333, 0.069], ["N", 0.5, 0.0, 0.069], ["N", 0.6667, 0.3333, 0.069], ["N", 0.8333, 0.6667, 0.069], ["N", 0.8333, 0.1667, 0.069], ["Ga", 0.0, 0.5, 0.1107], ["Ga", 0.1667, 0.8333, 0.1107], ["Ga", 0.0, 0.0, 0.1107], ["Ga", 0.1667, 0.3333, 0.1107], ["Ga", 0.3333, 0.6667, 0.1107], ["Ga", 0.3333, 0.1667, 0.1107], ["Ga", 0.5, 0.5, 0.1107], ["Ga", 0.6667, 0.8333, 0.1107], ["Ga", 0.5, 0.0, 0.1107], ["Ga", 0.6667, 0.3333, 0.1107], ["Ga", 0.8333, 0.6667, 0.1107], ["Ga", 0.8333, 0.1667, 0.1107], ["N", 0.1667, 0.6667, 0.1243], ["N", 0.3333, 1.0, 0.1243], ["N", 0.1667, 0.1667, 0.1243], ["N", 0.3333, 0.5, 0.1243], ["N", 0.5, 0.8333, 0.1243], ["N", 0.5, 0.3333, 0.1243], ["N", 0.6667, 0.6667, 0.1243], ["N", 0.8333, 1.0, 0.1243], ["N", 0.6667, 0.1667, 0.1243], ["N", 0.8333, 0.5, 0.1243], ["N", 0.0, 0.8333, 0.1243], ["N", 1.0, 0.3333, 0.1243], ["Ga", 0.1667, 0.6667, 0.166], ["Ga", 0.3333, 1.0, 0.166], ["Ga", 0.1667, 0.1667, 0.166], ["Ga", 0.3333, 0.5, 0.166], ["Ga", 0.5, 0.8333, 0.166], ["Ga", 0.5, 0.3333, 0.166], ["Ga", 0.6667, 0.6667, 0.166], ["Ga", 0.8333, 1.0, 0.166], ["Ga", 0.6667, 0.1667, 0.166], ["Ga", 0.8333, 0.5, 0.166], ["Ga", 0.0, 0.8333, 0.166], ["Ga", 1.0, 0.3333, 0.166], ["N", 0.0, 0.5, 0.1797], ["N", 0.1667, 0.8333, 0.1797], ["N", 0.0, 0.0, 0.1797], ["N", 0.1667, 0.3333, 0.1797], ["N", 0.3333, 0.6667, 0.1797], ["N", 0.3333, 0.1667, 0.1797], ["N", 0.5, 0.5, 0.1797], ["N", 0.6667, 0.8333, 0.1797], ["N", 0.5, 0.0, 0.1797], ["N", 0.6667, 0.3333, 0.1797], ["N", 0.8333, 0.6667, 0.1797], ["N", 0.8333, 0.1667, 0.1797], ["Ga", 0.0, 0.5, 0.2214], ["Ga", 0.1667, 0.8333, 0.2214], ["Ga", 0.0, 0.0, 0.2214], ["Ga", 0.1667, 0.3333, 0.2214], ["Ga", 0.3333, 0.6667, 0.2214], ["Ga", 0.3333, 0.1667, 0.2214], ["Ga", 0.5, 0.5, 0.2214], ["Ga", 0.6667, 0.8333, 0.2214], ["Ga", 0.5, 0.0, 0.2214], ["Ga", 0.6667, 0.3333, 0.2214], ["Ga", 0.8333, 0.6667, 0.2214], ["Ga", 0.8333, 0.1667, 0.2214], ["N", 0.1667, 0.6667, 0.235], ["N", 0.3333, 1.0, 0.235], ["N", 0.1667, 0.1667, 0.235], ["N", 0.3333, 0.5, 0.235], ["N", 0.5, 0.8333, 0.235], ["N", 0.5, 0.3333, 0.235], ["N", 0.6667, 0.6667, 0.235], ["N", 0.8333, 1.0, 0.235], ["N", 0.6667, 0.1667, 0.235], ["N", 0.8333, 0.5, 0.235], ["N", 0.0, 0.8333, 0.235], ["N", 1.0, 0.3333, 0.235], ["H", 0.3333, 1.0, 0.2567], ["H", 0.1667, 0.1667, 0.2567], ["H", 0.3333, 0.5, 0.2567], ["H", 0.5, 0.8333, 0.2567], ["H", 0.6667, 0.6667, 0.2567], ["H", 0.6667, 0.1667, 0.2567], ["H", 0.8333, 0.5, 0.2567], ["H", 0.0, 0.8333, 0.2567], ["H", 1.0, 0.3333, 0.2567], ["O", 0.9224, 0.3867, 0.894], ["Si", 0.8611, 0.9068, 0.722], ["N", 0.8093, 0.5515, 0.8355], ["O", 0.3005, 0.6792, 0.7005], ["O", 0.9592, 0.6184, 0.6262], ["O", 0.2532, 0.4499, 0.6836], ["Hf", 0.8666, 0.7503, 0.8062], ["Si", 0.8063, 0.1959, 0.7021], ["O", 0.9109, 0.9505, 0.7936], ["O", 0.8751, 0.6452, 0.9576], ["O", 0.2425, 0.2861, 0.8329], ["O", 0.6363, 0.3511, 0.7387], ["O", 0.1442, 0.5938, 0.6526], ["O", 0.5316, 0.669, 0.6882], ["Si", 0.1648, 0.7261, 0.8924], ["O", 0.1637, 0.8655, 0.9612], ["Si", 0.6681, 0.1613, 0.6466], ["Si", 0.4064, 0.8041, 0.9397], ["N", 0.0625, 0.0552, 0.8689], ["O", 0.4786, 0.951, 0.9587], ["O", 0.0142, 0.6807, 0.6834], ["Hf", 0.8468, 0.9631, 0.8722], ["Si", 0.8695, 0.6832, 0.6886], ["O", 0.4494, 0.8879, 0.7355], ["N", 0.5629, 0.8565, 0.9196], ["O", 0.4742, 0.2337, 0.6913], ["N", 0.9906, 0.2336, 0.7787], ["O", 0.4224, 0.1769, 0.868], ["O", 0.8051, 0.1403, 0.9636], ["O", 0.695, 0.2982, 0.8658], ["O", 0.8432, 0.3527, 0.7106], ["N", 0.2109, 0.0675, 0.9194], ["O", 0.4118, 0.547, 0.8124], ["N", 0.3262, 0.7966, 0.9071], ["Si", 0.542, 0.1365, 0.8636], ["O", 0.4218, 0.3319, 0.7952], ["Hf", 0.1121, 0.2354, 0.6699], ["O", 0.3913, 0.6639, 0.6438], ["O", 0.2207, 0.4114, 0.7434], ["O", 0.9708, 0.0249, 0.6392], ["Si", 0.324, 0.2207, 0.9352], ["O", 0.4064, 0.0885, 0.7878], ["Si", 0.9181, 0.67, 0.9245], ["O", 0.0952, 0.5293, 0.7715], ["Si", 0.6481, 0.766, 0.9261], ["O", 0.1822, 0.8552, 0.6403], ["O", 0.3776, 0.2059, 0.6371], ["O", 0.1766, 0.4666, 0.9135], ["Si", 0.5273, 0.6663, 0.7916], ["O", 0.8208, 0.0736, 0.9024], ["O", 0.7355, 0.7852, 0.8966], ["N", 0.3394, 0.6509, 0.9572], ["O", 0.6227, 0.2921, 0.813], ["N", 0.5398, 0.528, 0.6392], ["Si", 0.2697, 0.5923, 0.6696], ["O", 0.7523, 0.0024, 0.8408], ["O", 0.9866, 0.0366, 0.7398], ["Si", 0.5534, 0.1293, 0.803], ["Si", 0.5905, 0.9243, 0.8321], ["Hf", 0.7177, 0.6055, 0.8662], ["O", 0.5531, 0.8241, 0.8029], ["O", 0.0547, 0.6516, 0.9183], ["Hf", 0.3124, 0.0563, 0.6674], ["N", 0.3158, 0.3747, 0.9476], ["N", 0.4815, 0.3325, 0.916], ["Si", 0.489, 0.3019, 0.7234], ["Si", 0.1558, 0.232, 0.8627], ["O", 0.277, 0.2969, 0.8864], ["Si", 0.433, 0.3223, 0.8811], ["Si", 0.3034, 0.8148, 0.7185], ["Si", 0.5486, 0.6737, 0.6538], ["O", 0.5861, 0.4893, 0.9669], ["O", 0.4701, 0.6632, 0.7594], ["Hf", 0.6232, 0.9433, 0.7547], ["O", 0.505, 0.8154, 0.8591], ["Si", 0.4799, 0.8667, 0.8895], ["O", 0.5092, 0.0363, 0.6372], ["Si", 0.8391, 0.2407, 0.7897], ["Si", 0.8021, 0.407, 0.7385], ["Si", 0.1102, 0.9616, 0.8917], ["Si", 0.0734, 0.6932, 0.6517], ["Si", 0.8385, 0.9, 0.657], ["O", 0.7944, 0.1467, 0.6332], ["N", 0.6827, 0.3196, 0.6371], ["O", 0.3007, 0.9174, 0.6953], ["N", 0.5105, 0.4464, 0.8548], ["Si", 0.0815, 0.4426, 0.8856], ["N", 0.0107, 0.7274, 0.7876], ["O", 0.8328, 0.346, 0.7668], ["O", 0.7494, 0.0979, 0.7299], ["N", 0.6799, 0.8282, 0.6403], ["Si", 0.2366, 0.477, 0.9452], ["O", 0.1741, 0.1234, 0.7814], ["Hf", 0.4017, 0.5614, 0.7216], ["O", 0.6688, 0.6606, 0.7922], ["O", 0.0314, 0.0179, 0.9636], ["Si", 0.403, 0.4035, 0.8244], ["O", 0.8712, 0.7713, 0.6601], ["O", 0.3651, 0.1965, 0.7438], ["O", 0.8413, 0.9531, 0.6897], ["O", 0.1503, 0.3265, 0.6342], ["O", 0.18, 0.1066, 0.6811], ["O", 0.7047, 0.808, 0.9582], ["O", 0.0731, 0.3184, 0.8656], ["O", 0.6975, 0.2671, 0.9227], ["Si", 0.7653, 0.3877, 0.8311], ["O", 0.142, 0.5978, 0.8711], ["O", 0.7329, 0.5308, 0.6864], ["Si", 0.1026, 0.3935, 0.7643], ["O", 0.3699, 0.1733, 0.9637], ["Si", 0.0966, 0.9454, 0.9442], ["N", 0.9852, 0.8457, 0.9164], ["O", 0.8654, 0.3253, 0.8203], ["O", 0.5471, 0.0401, 0.8893], ["O", 0.5359, 0.6012, 0.9212], ["N", 0.5251, 0.0389, 0.8343], ["Si", 0.048, 0.6531, 0.7619], ["Hf", 0.5831, 0.3933, 0.6606], ["Hf", 0.6979, 0.0888, 0.93], ["O", 0.8886, 0.7778, 0.7163], ["O", 0.7221, 0.8491, 0.7409], ["O", 0.4739, 0.4369, 0.7181], ["O", 0.9128, 0.5703, 0.74], ["O", 0.1118, 0.4143, 0.9696], ["N", 0.6747, 0.0966, 0.7873], ["N", 0.791, 0.5437, 0.9015], ["Si", 0.3392, 0.1849, 0.7778], ["O", 0.157, 0.8553, 0.8763], ["O", 0.1786, 0.7517, 0.7408], ["Si", 0.014, 0.0787, 0.7738], ["Si", 0.4952, 0.4614, 0.9387], ["Si", 0.7782, 0.3835, 0.8991], ["O", 0.9527, 0.2233, 0.6892], ["O", 0.6755, 0.1385, 0.6804], ["O", 0.8256, 0.7933, 0.8474]]}, "structure_after_r2scan": {"lattice_angstrom": [[9.567, 5.524, 0.0], [-9.567, 5.524, 0.0], [0.0, 0.0, 46.932]], "sites_fractional": [["Ga", 0.9948, 0.511, 0.5967], ["Ga", 0.171, 0.8439, 0.5984], ["Ga", 0.9982, 0.0096, 0.5993], ["Ga", 0.1661, 0.3382, 0.5967], ["Ga", 0.3391, 0.6685, 0.5986], ["Ga", 0.3405, 0.1785, 0.5984], ["Ga", 0.5083, 0.5064, 0.5992], ["Ga", 0.6736, 0.8407, 0.5997], ["Ga", 0.5007, 0.0054, 0.5983], ["Ga", 0.6668, 0.333, 0.5971], ["Ga", 0.843, 0.6659, 0.5969], ["Ga", 0.8313, 0.1707, 0.5962], ["N", 0.1733, 0.674, 0.586], ["N", 0.3347, 0.0067, 0.5847], ["N", 0.1678, 0.1696, 0.5848], ["N", 0.3382, 0.5047, 0.5848], ["N", 0.5021, 0.8364, 0.5859], ["N", 0.5035, 0.3408, 0.5836], ["N", 0.6766, 0.6739, 0.5848], ["N", 0.8344, 0.0049, 0.5835], ["N", 0.6634, 0.1669, 0.5822], ["N", 0.8281, 0.4981, 0.5814], ["N", 0.0031, 0.842, 0.5857], ["N", 0.9989, 0.3431, 0.5845], ["Ga", 0.1683, 0.6678, 0.543], ["Ga", 0.3341, 0.0015, 0.5429], ["Ga", 0.1668, 0.1662, 0.543], ["Ga", 0.3348, 0.5008, 0.5429], ["Ga", 0.501, 0.8343, 0.5433], ["Ga", 0.5008, 0.3347, 0.5426], ["Ga", 0.6681, 0.6675, 0.5432], ["Ga", 0.8332, 0.9999, 0.5425], ["Ga", 0.666, 0.1668, 0.5419], ["Ga", 0.8317, 0.499, 0.5411], ["Ga", 0.0001, 0.835, 0.5431], ["Ga", 0.9993, 0.3345, 0.5426], ["N", 0.0, 0.5, 0.5289], ["N", 0.1667, 0.8333, 0.5289], ["N", 0.0, 0.0, 0.5289], ["N", 0.1667, 0.3333, 0.5289], ["N", 0.3333, 0.6667, 0.5289], ["N", 0.3333, 0.1667, 0.5289], ["N", 0.5, 0.5, 0.5289], ["N", 0.6667, 0.8333, 0.5289], ["N", 0.5, 0.0, 0.5289], ["N", 0.6667, 0.3333, 0.5289], ["N", 0.8333, 0.6667, 0.5289], ["N", 0.8333, 0.1667, 0.5289], ["Ga", 0.0, 0.5, 0.4872], ["Ga", 0.1667, 0.8333, 0.4872], ["Ga", 0.0, 0.0, 0.4872], ["Ga", 0.1667, 0.3333, 0.4872], ["Ga", 0.3333, 0.6667, 0.4872], ["Ga", 0.3333, 0.1667, 0.4872], ["Ga", 0.5, 0.5, 0.4872], ["Ga", 0.6667, 0.8333, 0.4872], ["Ga", 0.5, 0.0, 0.4872], ["Ga", 0.6667, 0.3333, 0.4872], ["Ga", 0.8333, 0.6667, 0.4872], ["Ga", 0.8333, 0.1667, 0.4872], ["N", 0.1667, 0.6667, 0.4735], ["N", 0.3333, 1.0, 0.4735], ["N", 0.1667, 0.1667, 0.4735], ["N", 0.3333, 0.5, 0.4735], ["N", 0.5, 0.8333, 0.4735], ["N", 0.5, 0.3333, 0.4735], ["N", 0.6667, 0.6667, 0.4735], ["N", 0.8333, 1.0, 0.4735], ["N", 0.6667, 0.1667, 0.4735], ["N", 0.8333, 0.5, 0.4735], ["N", 0.0, 0.8333, 0.4735], ["N", 1.0, 0.3333, 0.4735], ["Ga", 0.1667, 0.6667, 0.4318], ["Ga", 0.3333, 1.0, 0.4318], ["Ga", 0.1667, 0.1667, 0.4318], ["Ga", 0.3333, 0.5, 0.4318], ["Ga", 0.5, 0.8333, 0.4318], ["Ga", 0.5, 0.3333, 0.4318], ["Ga", 0.6667, 0.6667, 0.4318], ["Ga", 0.8333, 1.0, 0.4318], ["Ga", 0.6667, 0.1667, 0.4318], ["Ga", 0.8333, 0.5, 0.4318], ["Ga", 0.0, 0.8333, 0.4318], ["Ga", 1.0, 0.3333, 0.4318], ["N", 0.0, 0.5, 0.4182], ["N", 0.1667, 0.8333, 0.4182], ["N", 0.0, 0.0, 0.4182], ["N", 0.1667, 0.3333, 0.4182], ["N", 0.3333, 0.6667, 0.4182], ["N", 0.3333, 0.1667, 0.4182], ["N", 0.5, 0.5, 0.4182], ["N", 0.6667, 0.8333, 0.4182], ["N", 0.5, 0.0, 0.4182], ["N", 0.6667, 0.3333, 0.4182], ["N", 0.8333, 0.6667, 0.4182], ["N", 0.8333, 0.1667, 0.4182], ["Ga", 0.0, 0.5, 0.3765], ["Ga", 0.1667, 0.8333, 0.3765], ["Ga", 0.0, 0.0, 0.3765], ["Ga", 0.1667, 0.3333, 0.3765], ["Ga", 0.3333, 0.6667, 0.3765], ["Ga", 0.3333, 0.1667, 0.3765], ["Ga", 0.5, 0.5, 0.3765], ["Ga", 0.6667, 0.8333, 0.3765], ["Ga", 0.5, 0.0, 0.3765], ["Ga", 0.6667, 0.3333, 0.3765], ["Ga", 0.8333, 0.6667, 0.3765], ["Ga", 0.8333, 0.1667, 0.3765], ["N", 0.1667, 0.6667, 0.3628], ["N", 0.3333, 1.0, 0.3628], ["N", 0.1667, 0.1667, 0.3628], ["N", 0.3333, 0.5, 0.3628], ["N", 0.5, 0.8333, 0.3628], ["N", 0.5, 0.3333, 0.3628], ["N", 0.6667, 0.6667, 0.3628], ["N", 0.8333, 1.0, 0.3628], ["N", 0.6667, 0.1667, 0.3628], ["N", 0.8333, 0.5, 0.3628], ["N", 0.0, 0.8333, 0.3628], ["N", 1.0, 0.3333, 0.3628], ["H", 0.3333, 1.0, 0.3411], ["H", 0.1667, 0.1667, 0.3411], ["H", 0.3333, 0.5, 0.3411], ["H", 0.5, 0.8333, 0.3411], ["H", 0.6667, 0.6667, 0.3411], ["H", 0.6667, 0.1667, 0.3411], ["H", 0.8333, 0.5, 0.3411], ["H", 0.0, 0.8333, 0.3411], ["H", 1.0, 0.3333, 0.3411], ["Ga", 0.0108, 0.4875, 0.0002], ["Ga", 0.1619, 0.8329, 0.999], ["Ga", 0.9997, 0.9979, 0.0014], ["Ga", 0.1624, 0.3338, 0.0001], ["Ga", 0.3363, 0.6629, 0.9979], ["Ga", 0.3326, 0.164, 0.001], ["Ga", 0.5057, 0.4963, 0.0013], ["Ga", 0.6722, 0.8271, 0.9972], ["Ga", 0.4916, 0.9897, 0.9989], ["Ga", 0.6639, 0.3298, 0.0051], ["Ga", 0.8348, 0.6607, 0.9953], ["Ga", 0.8286, 0.1585, 0.0011], ["N", 0.1678, 0.6646, 0.0119], ["N", 0.3309, 0.995, 0.0139], ["N", 0.1677, 0.1696, 0.0137], ["N", 0.3363, 0.4976, 0.0131], ["N", 0.5039, 0.8286, 0.0121], ["N", 0.4994, 0.3288, 0.0158], ["N", 0.6737, 0.6648, 0.0132], ["N", 0.8304, 0.9932, 0.0137], ["N", 0.6578, 0.1589, 0.0132], ["N", 0.8391, 0.4943, 0.011], ["N", 0.9946, 0.8263, 0.0136], ["N", 0.992, 0.3205, 0.0164], ["Ga", 0.1675, 0.6674, 0.0544], ["Ga", 0.3332, 0.9991, 0.0551], ["Ga", 0.1668, 0.1677, 0.0552], ["Ga", 0.3338, 0.5, 0.0548], ["Ga", 0.5013, 0.8323, 0.0542], ["Ga", 0.4988, 0.3328, 0.0566], ["Ga", 0.669, 0.668, 0.0545], ["Ga", 0.8325, 0.9981, 0.055], ["Ga", 0.665, 0.1643, 0.0555], ["Ga", 0.8357, 0.5016, 0.0547], ["Ga", 0.9989, 0.8318, 0.0547], ["Ga", 0.999, 0.3317, 0.0566], ["N", 0.0, 0.5, 0.069], ["N", 0.1667, 0.8333, 0.069], ["N", 0.0, 0.0, 0.069], ["N", 0.1667, 0.3333, 0.069], ["N", 0.3333, 0.6667, 0.069], ["N", 0.3333, 0.1667, 0.069], ["N", 0.5, 0.5, 0.069], ["N", 0.6667, 0.8333, 0.069], ["N", 0.5, 0.0, 0.069], ["N", 0.6667, 0.3333, 0.069], ["N", 0.8333, 0.6667, 0.069], ["N", 0.8333, 0.1667, 0.069], ["Ga", 0.0, 0.5, 0.1107], ["Ga", 0.1667, 0.8333, 0.1107], ["Ga", 0.0, 0.0, 0.1107], ["Ga", 0.1667, 0.3333, 0.1107], ["Ga", 0.3333, 0.6667, 0.1107], ["Ga", 0.3333, 0.1667, 0.1107], ["Ga", 0.5, 0.5, 0.1107], ["Ga", 0.6667, 0.8333, 0.1107], ["Ga", 0.5, 0.0, 0.1107], ["Ga", 0.6667, 0.3333, 0.1107], ["Ga", 0.8333, 0.6667, 0.1107], ["Ga", 0.8333, 0.1667, 0.1107], ["N", 0.1667, 0.6667, 0.1243], ["N", 0.3333, 1.0, 0.1243], ["N", 0.1667, 0.1667, 0.1243], ["N", 0.3333, 0.5, 0.1243], ["N", 0.5, 0.8333, 0.1243], ["N", 0.5, 0.3333, 0.1243], ["N", 0.6667, 0.6667, 0.1243], ["N", 0.8333, 1.0, 0.1243], ["N", 0.6667, 0.1667, 0.1243], ["N", 0.8333, 0.5, 0.1243], ["N", 0.0, 0.8333, 0.1243], ["N", 1.0, 0.3333, 0.1243], ["Ga", 0.1667, 0.6667, 0.166], ["Ga", 0.3333, 1.0, 0.166], ["Ga", 0.1667, 0.1667, 0.166], ["Ga", 0.3333, 0.5, 0.166], ["Ga", 0.5, 0.8333, 0.166], ["Ga", 0.5, 0.3333, 0.166], ["Ga", 0.6667, 0.6667, 0.166], ["Ga", 0.8333, 1.0, 0.166], ["Ga", 0.6667, 0.1667, 0.166], ["Ga", 0.8333, 0.5, 0.166], ["Ga", 0.0, 0.8333, 0.166], ["Ga", 1.0, 0.3333, 0.166], ["N", 0.0, 0.5, 0.1797], ["N", 0.1667, 0.8333, 0.1797], ["N", 0.0, 0.0, 0.1797], ["N", 0.1667, 0.3333, 0.1797], ["N", 0.3333, 0.6667, 0.1797], ["N", 0.3333, 0.1667, 0.1797], ["N", 0.5, 0.5, 0.1797], ["N", 0.6667, 0.8333, 0.1797], ["N", 0.5, 0.0, 0.1797], ["N", 0.6667, 0.3333, 0.1797], ["N", 0.8333, 0.6667, 0.1797], ["N", 0.8333, 0.1667, 0.1797], ["Ga", 0.0, 0.5, 0.2214], ["Ga", 0.1667, 0.8333, 0.2214], ["Ga", 0.0, 0.0, 0.2214], ["Ga", 0.1667, 0.3333, 0.2214], ["Ga", 0.3333, 0.6667, 0.2214], ["Ga", 0.3333, 0.1667, 0.2214], ["Ga", 0.5, 0.5, 0.2214], ["Ga", 0.6667, 0.8333, 0.2214], ["Ga", 0.5, 0.0, 0.2214], ["Ga", 0.6667, 0.3333, 0.2214], ["Ga", 0.8333, 0.6667, 0.2214], ["Ga", 0.8333, 0.1667, 0.2214], ["N", 0.1667, 0.6667, 0.235], ["N", 0.3333, 1.0, 0.235], ["N", 0.1667, 0.1667, 0.235], ["N", 0.3333, 0.5, 0.235], ["N", 0.5, 0.8333, 0.235], ["N", 0.5, 0.3333, 0.235], ["N", 0.6667, 0.6667, 0.235], ["N", 0.8333, 1.0, 0.235], ["N", 0.6667, 0.1667, 0.235], ["N", 0.8333, 0.5, 0.235], ["N", 0.0, 0.8333, 0.235], ["N", 1.0, 0.3333, 0.235], ["H", 0.3333, 1.0, 0.2567], ["H", 0.1667, 0.1667, 0.2567], ["H", 0.3333, 0.5, 0.2567], ["H", 0.5, 0.8333, 0.2567], ["H", 0.6667, 0.6667, 0.2567], ["H", 0.6667, 0.1667, 0.2567], ["H", 0.8333, 0.5, 0.2567], ["H", 0.0, 0.8333, 0.2567], ["H", 1.0, 0.3333, 0.2567], ["O", 0.9173, 0.3929, 0.8924], ["Si", 0.8545, 0.9098, 0.7216], ["N", 0.8045, 0.5537, 0.8353], ["O", 0.2973, 0.6827, 0.7003], ["O", 0.9552, 0.6196, 0.6263], ["O", 0.2466, 0.451, 0.6837], ["Hf", 0.8634, 0.7569, 0.8059], ["Si", 0.8023, 0.201, 0.7025], ["O", 0.9028, 0.9562, 0.793], ["O", 0.8706, 0.6471, 0.9575], ["O", 0.2361, 0.2876, 0.8327], ["O", 0.6312, 0.3535, 0.7378], ["O", 0.1408, 0.5976, 0.6527], ["O", 0.525, 0.6696, 0.6878], ["Si", 0.159, 0.7303, 0.8921], ["O", 0.1582, 0.8677, 0.9612], ["Si", 0.6642, 0.1644, 0.6468], ["Si", 0.3998, 0.8072, 0.9397], ["N", 0.056, 0.0587, 0.8689], ["O", 0.4732, 0.9519, 0.9593], ["O", 0.0087, 0.6844, 0.6832], ["Hf", 0.8398, 0.9635, 0.8723], ["Si", 0.8631, 0.6851, 0.6885], ["O", 0.4428, 0.8886, 0.7358], ["N", 0.5558, 0.8596, 0.9195], ["O", 0.4662, 0.235, 0.6914], ["N", 0.9826, 0.2376, 0.7778], ["O", 0.4141, 0.1779, 0.868], ["O", 0.7995, 0.1443, 0.9636], ["O", 0.687, 0.3011, 0.8655], ["O", 0.8454, 0.3586, 0.7118], ["N", 0.2043, 0.0691, 0.9194], ["O", 0.4028, 0.5501, 0.8127], ["N", 0.3193, 0.8023, 0.9075], ["Si", 0.5347, 0.1395, 0.8634], ["O", 0.4147, 0.3373, 0.7946], ["Hf", 0.1065, 0.2386, 0.6701], ["O", 0.3854, 0.6621, 0.6434], ["O", 0.2145, 0.4182, 0.7431], ["O", 0.9653, 0.0243, 0.6388], ["Si", 0.3181, 0.222, 0.9349], ["O", 0.3968, 0.0917, 0.7885], ["Si", 0.9107, 0.6717, 0.9241], ["O", 0.0877, 0.5347, 0.7708], ["Si", 0.6402, 0.7684, 0.9259], ["O", 0.1773, 0.8576, 0.6401], ["O", 0.3717, 0.2058, 0.6371], ["O", 0.1681, 0.4689, 0.9133], ["Si", 0.5196, 0.6697, 0.7922], ["O", 0.8158, 0.0755, 0.9026], ["O", 0.7273, 0.7871, 0.8966], ["N", 0.3327, 0.653, 0.957], ["O", 0.6152, 0.2943, 0.8129], ["N", 0.5359, 0.5286, 0.6391], ["Si", 0.2655, 0.5942, 0.6697], ["O", 0.7402, 0.9993, 0.8414], ["O", 0.98, 0.04, 0.7392], ["Si", 0.5455, 0.1317, 0.8029], ["Si", 0.5788, 0.924, 0.8325], ["Hf", 0.7127, 0.6075, 0.8654], ["O", 0.5432, 0.8265, 0.8031], ["O", 0.0476, 0.6541, 0.9177], ["Hf", 0.3055, 0.0582, 0.6679], ["N", 0.3072, 0.3758, 0.9476], ["N", 0.4738, 0.3358, 0.9157], ["Si", 0.4821, 0.304, 0.7235], ["Si", 0.1494, 0.2349, 0.8625], ["O", 0.2703, 0.2997, 0.8863], ["Si", 0.4259, 0.3247, 0.8808], ["Si", 0.2981, 0.8168, 0.7185], ["Si", 0.5433, 0.6742, 0.6537], ["O", 0.5786, 0.4914, 0.9663], ["O", 0.4647, 0.6652, 0.7597], ["Hf", 0.6177, 0.9457, 0.7547], ["O", 0.4919, 0.8156, 0.8594], ["Si", 0.4722, 0.8709, 0.8897], ["O", 0.5065, 0.0374, 0.6374], ["Si", 0.8306, 0.2434, 0.7894], ["Si", 0.7972, 0.4121, 0.7388], ["Si", 0.1041, 0.965, 0.8915], ["Si", 0.0691, 0.6959, 0.6518], ["Si", 0.832, 0.9015, 0.6568], ["O", 0.791, 0.1496, 0.6337], ["N", 0.6765, 0.3212, 0.637], ["O", 0.2972, 0.9196, 0.695], ["N", 0.5036, 0.4483, 0.8544], ["Si", 0.0772, 0.4481, 0.8849], ["N", 0.0076, 0.7363, 0.7875], ["O", 0.8249, 0.3524, 0.7676], ["O", 0.7438, 0.0998, 0.7297], ["N", 0.6733, 0.8298, 0.6401], ["Si", 0.2294, 0.4793, 0.9449], ["O", 0.1664, 0.1287, 0.781], ["Hf", 0.3972, 0.5654, 0.7221], ["O", 0.6617, 0.6656, 0.7934], ["O", 0.0243, 0.0175, 0.9635], ["Si", 0.3959, 0.4065, 0.8243], ["O", 0.862, 0.7709, 0.6598], ["O", 0.3592, 0.1981, 0.7438], ["O", 0.835, 0.9555, 0.6892], ["O", 0.1448, 0.3286, 0.6343], ["O", 0.1724, 0.1075, 0.6813], ["O", 0.6967, 0.8097, 0.9581], ["O", 0.0692, 0.324, 0.8651], ["O", 0.6959, 0.2714, 0.9224], ["Si", 0.7585, 0.3893, 0.8308], ["O", 0.1403, 0.6041, 0.8707], ["O", 0.7277, 0.5315, 0.6863], ["Si", 0.0953, 0.3987, 0.764], ["O", 0.3662, 0.1764, 0.9635], ["Si", 0.09, 0.9463, 0.9439], ["N", 0.9785, 0.848, 0.9161], ["O", 0.8572, 0.3247, 0.8205], ["O", 0.5424, 0.0443, 0.8892], ["O", 0.525, 0.6043, 0.9214], ["N", 0.5172, 0.0413, 0.8342], ["Si", 0.0415, 0.6592, 0.7618], ["Hf", 0.5771, 0.3937, 0.6608], ["Hf", 0.6935, 0.0921, 0.9297], ["O", 0.8827, 0.7812, 0.7158], ["O", 0.7147, 0.8503, 0.7403], ["O", 0.466, 0.4383, 0.7181], ["O", 0.9043, 0.5761, 0.7403], ["O", 0.1056, 0.4176, 0.9695], ["N", 0.6664, 0.0998, 0.7866], ["N", 0.7827, 0.5461, 0.9014], ["Si", 0.3314, 0.1885, 0.7779], ["O", 0.1506, 0.8587, 0.876], ["O", 0.1707, 0.7548, 0.74], ["Si", 0.0066, 0.0838, 0.7732], ["Si", 0.4868, 0.4639, 0.9382], ["Si", 0.773, 0.3874, 0.8985], ["O", 0.9462, 0.2253, 0.6888], ["O", 0.6718, 0.1477, 0.6808], ["O", 0.8249, 0.7972, 0.8478]]}, "definitions": "The barrier for holes is the channel's valence edge less the insulator's, and that for electrons is the insulator's conduction edge less the channel's. By our own rule, the glass's valence edge passes over one filled level for every 20 anions, which in oxides usually puts it 0.2 to 0.7 eV under the highest, and with nitrogen can put it further. Its conduction edge passes over up to as many empty levels that are spread over fewer than ten atoms.", "run_times": ["r²SCAN and HSE06 on the channel's crystal (4 atoms): 11 s on 16 vCPUs (Intel Xeon).", "melt, quench and vibrations of the glass with PET-MAD, 6 runs (113 atoms): 1,126 to 2,571 s each on 4 vCPUs (AMD EPYC, Intel Xeon).", "r²SCAN relaxation of the glass in the DFT code, 6 runs (113 atoms): 165 to 603 s each on 16 vCPUs (AMD EPYC, Intel Xeon).", "levels of the glass in the DFT code, once with HSE06 and twice with dielectric-dependent PBE0, 6 runs (113 atoms): 257 to 1,004 s each on 16 vCPUs (AMD EPYC, Intel Xeon).", "melt and quench of the insulator on the channel with PET-MAD, 10 runs (303 atoms): 689 to 1,974 s each on 16 vCPUs (AMD EPYC, Intel Xeon).", "r²SCAN relaxation of the stack in the DFT code, 10 runs (393 atoms): 379 to 1,707 s each on 16 vCPUs (AMD EPYC, Intel Xeon)."]}